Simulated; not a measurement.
{"formula": "SrCaYBiO6", "space_group": "P-1", "property": "effective masses", "method": {"name": "r²SCAN without spin–orbit coupling or phonons, as the bare bands' conductivity masses, averaged over each edge's carriers at 300 K", "program": "The DFT code and BoltzTraP2 26.3.1", "known_error": "We have no test on bands as narrow as its holes', whose masses depend strongly on the functional, and whose real carriers often hop as small polarons, while in our tests the electrons' masses of 12 semiconductors were 8% off HSE06's."}, "notes": ["A carrier's mass is the harmonic mean over directions.", "The distance to the next band is the least at one k-point, among the states within 0.1 eV of the edge.", "Spin–orbit coupling on its heavy atoms can change the masses markedly.", "Coordinates of k are in the reciprocal axes of the conventional cell.", "The remaining notes are on the crystal's structure and ground state.", "The gap in r²SCAN is typically 20 to 30% too narrow, by our tests."], "caution": "Some of these results are doubtful; see the notes after them.", "values": {"electron_mass_mₑ": 0.73, "electron_masses_by_direction_mₑ": {"at 2° from [011]": 0.66, "at 22° from [11−1]": 0.67, "at 16° from a": 0.89}, "electron_density_of_states_mass_mₑ": 0.74, "effective_density_of_conduction_states_at_300_K_per_cm3": 1.6e+19, "conduction_bottom_at": "Γ", "distance_to_the_next_conduction_band_eV": 0.06, "hole_mass_mₑ": 4.2, "hole_masses_by_direction_mₑ": {"at 19° from [1−10]": 2.5, "at 19° from the normal to the ab plane": 4.0, "at 3° from [110]": 15}, "hole_density_of_states_mass_mₑ": 7.2, "effective_density_of_valence_states_at_300_K_per_cm3": 4.8e+20, "valence_top_at": "zone-boundary point k = (0, 0.5, −0.5)", "distance_to_the_next_valence_band_eV": 0.01}, "structure": {"cell": {"a": 5.788, "b": 5.964, "c": 8.309, "alpha": 90.01, "beta": 89.86, "gamma": 89.89}, "sites": [["Sr", "2i", 0.0106, 0.5501, 0.2491], ["Ca", "2i", 0.4864, 0.0485, 0.2502], ["Y", "1a", 0, 0, 0], ["Y", "1h", 0.5, 0.5, 0.5], ["Bi", "1b", 0, 0, 0.5], ["Bi", "1e", 0.5, 0.5, 0], ["O", "2i", 0.1164, 0.0294, 0.7406], ["O", "2i", 0.1903, 0.2895, 0.4474], ["O", "2i", 0.2052, 0.3071, 0.045], ["O", "2i", 0.294, 0.8091, 0.4384], ["O", "2i", 0.3154, 0.7948, 0.063], ["O", "2i", 0.4062, 0.5585, 0.7589]], "relaxed_in": "r²SCAN", "starting_structure": "a calculated one from the Materials Project"}, "ground_state": {"method": "r²SCAN", "program": "dft", "energy_above_hull_meV_per_atom": 3, "magnetic_order": "none"}, "notes_on_the_results": {"notes": ["HSE06 puts the valence top at zone-boundary point k = (0.5, 0, 0.5), so the holes' masses may differ from these.", "The remaining notes are on the crystal's structure and ground state.", "Learned potentials relaxed some other structures of this formula and put them higher, and DFT didn't calculate them, so one may still be lower."]}, "run_times": {"this_property": ["r²SCAN single point with band energies, 5 runs (20 atoms, 36 k-points): from 15 s (bands at 98 k-points) to 24 s (bands at 320 k-points) on 16 vCPUs (AMD EPYC), summing to 1.7 min.", "BoltzTraP2, band interpolation and Boltzmann transport (20 atoms, 12 bands, 625 irreducible k-points): 10 s on 4 vCPUs (AMD EPYC).", "Together these used 28 vCPU-minutes."]}}